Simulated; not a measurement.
{"formula": "Mg3MnCo2", "space_group": "Fd-3m", "property": "relaxed structure and formation energy", "method": {"name": "r²SCAN", "program": "dft", "known_error": "On magnetic metals in our tests, it missed measured formation enthalpies by 0.08 eV per atom and volumes by 2% on average. Its competing phases and elements may have used any of our builds. Put on one zero, their energies agreed within 0.13 meV per atom in nine of ten, but about one magnetic run in fifty ended in another state."}, "notes": ["A learned potential took the relaxation's first steps, and DFT finished it. No distortion of lower symmetry was looked for, except any that an order of spins or orbitals brings, so the crystal may be unstable against one.", "The hull is built from a list of measured and predicted phases of these elements, in the same method. Most of those were relaxed by a learned potential and then loosely by DFT, which in a few left the potential's cell as it was.", "In our tests the cohesive energies of 22 transition metals missed by 0.4 eV per atom on average, and a compound carries its elements' errors in proportion.", "The states at the Fermi level are averaged over about 0.1 eV.", "The formation energy is relative to hcp Mg, antiferromagnetic δ-Mn (lower in r²SCAN than its usual form) and ferromagnetic fcc Co (lower in r²SCAN than its usual form).", "Our list of phases has no other structure of this formula, so none was compared.", "r²SCAN puts the magnetic metals Cr, Fe and Co too low in energy beside many of their compounds, so one that has been made can seem unstable, most of all where that element is among its competing phases. In our tests, the formation energies of CoSb, Co₂P, Zr₂Co, HfCo₂, FeGe, FeSi and Cr₃Si lay about 0.1 to 0.2 eV per atom above measured ones, but those of Pt's alloys with Cr or Fe (CrPt₃, FePt, FePt₃ and Fe₃Pt) lay about as far below.", "A non-collinear magnetic order, of which none was calculated, may be lower.", "r²SCAN can give a metal moments that are too large, or that the real one lacks, and can choose the wrong order."], "caution": "Some of these results are doubtful; see the notes after them.", "values": {"formation_energy_eV_per_atom": 0.027, "energy_above_hull_meV_per_atom": 102, "cohesive_energy_eV_per_atom": 2.94, "band_gap_eV": 0.0, "states_at_fermi_level_per_eV_per_atom": 0.64, "unenhanced_sommerfeld_coefficient_mJ_per_K2_per_mol_of_atoms": 1.5, "density_g_per_cm3": 4.27, "volume_Å3_per_atom": 15.93, "magnetic_order": "antiferromagnetic", "kind_of_order_is_decided_in_this_method": false, "net_moment_μB_per_formula_unit": 0.0, "dimensions_of_bonding": 3, "is_polar": false, "nearest_neighbours_Å": {"Mn–Co": 2.45, "Mg–Co": 2.84}, "neighbours": {"Mg": "4 Co (2 at 2.84 and 2 at 2.88 Å), 2 Mn at 2.88 Å and 8 Mg (4 at 3.00 and 4 at 3.23 Å)", "Mn": "6 Co at 2.45 Å and 6 Mg at 2.88 Å [icosahedron]", "Co": "3 Mn at 2.45 Å, 3 Co at 2.49 Å and 6 Mg (3 at 2.84 and 3 at 2.88 Å) [icosahedron]"}, "lowest_mixture_of_other_formulas": [{"formula": "MnCo2", "space_group": "Cmmm", "share_of_atoms": 0.5, "formation_energy_eV_per_atom": -0.151, "structure_is_from": "our own calculations"}, {"formula": "Mg", "share_of_atoms": 0.5}], "energy_above_that_mixture_meV_per_atom": 102}, "structure": {"origin_choice": 2, "cell": {"a": 11.522}, "sites": [["Mg", "48f", 0.4266, 0.125, 0.125], ["Mn", "16c", 0, 0, 0], ["Co", "32e", 0.2016, 0.2016, 0.2016]], "relaxed_in": "r²SCAN", "before_relaxation": {"source": "a guess, made by putting other elements into another crystal's structure, and relaxing or resizing it with learned potentials", "space_group": "Fd-3m", "origin_choice": 2, "cell": {"a": 11.453}, "sites": [["Mg", "48f", 0.4259, 0.125, 0.125], ["Mn", "16c", 0, 0, 0], ["Co", "32e", 0.2033, 0.2033, 0.2033]]}}, "notes_on_the_results": {"notes": ["The relaxed crystal is itself among the listed phases, one built by analogy with a form of Mg₃MnNi₂.", "The magnetic order is undecided, since the lowest states are too close to rank with confidence.", "In its magnetic order, a distortion shifts atoms by up to 0.09 Å, which is averaged out in the structure that is given."]}, "run_times": {"relaxation_and_ground_state": ["The learned potential PET-OMat, first guess at the structure, which DFT may not use (24 atoms): 10 s on 4 vCPUs (AMD EPYC).", "r²SCAN single point (24 atoms, 3×3×3 k-mesh, spin-polarised): 14 s on 4 vCPUs (AMD EPYC).", "r²SCAN single point, 35 runs (spin-polarised): from 7 s to 5.8 min (both of those: 24 atoms, 5×5×5 k-mesh, light settings) on 16 vCPUs, summing to 25 min.", "r²SCAN relaxation, 4 runs (24 atoms, 5×5×5 k-mesh, spin-polarised): from 23 s (5 steps) to 2.9 min (6 steps) on 16 vCPUs, summing to 5.0 min.", "r²SCAN single point (24 atoms, 5×5×5 k-mesh, spin-polarised, light settings): 38 s on 16 vCPUs (Intel Xeon).", "r²SCAN single point with band energies (24 atoms, 6×6×6 k-mesh, bands at 95 k-points, spin-polarised): 3.4 min on 16 vCPUs (Intel Xeon).", "Together these used 9.2 vCPU-hours."]}}